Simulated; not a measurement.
{"formula": "Sr2GaOsO6", "space_group": "Fm-3m", "property": "effective masses", "method": {"name": "r²SCAN without spin–orbit coupling or phonons, as the bare bands' conductivity masses, averaged over each edge's carriers at 300 K", "program": "The DFT code and BoltzTraP2 26.3.1", "known_error": "We have no test on magnets, whose masses depend strongly on the functional."}, "notes": ["The distance to the next band is the least at one k-point, among the states within 0.1 eV of the edge.", "The masses are averaged over magnetic domains.", "Spin–orbit coupling on its heavy atoms can change the masses markedly.", "The moments are held in their order, which a real crystal may have lost at 300 K. Another order, even of nearly the same energy, can halve or double a heavy mass.", "The remaining notes are on the crystal's structure and ground state.", "The magnetic orders were compared without spin–orbit coupling, which is strong on Os, and can change which is lowest.", "r²SCAN can choose the wrong magnetic order, or give one to a crystal that really has none."], "caution": "Some of these results are doubtful; see the notes after them.", "structure": {"cell": {"a": 7.825}, "sites": [["Sr", "8c", 0.25, 0.25, 0.25], ["Ga", "4a", 0, 0, 0], ["Os", "4b", 0.5, 0.5, 0.5], ["O", "24e", 0.2503, 0, 0]], "relaxed_in": "r²SCAN", "starting_structure": "a calculated one from the Materials Project"}, "values": {"electron_mass_mₑ": 1.4, "electron_density_of_states_mass_mₑ": 2.5, "effective_density_of_conduction_states_at_300_K_per_cm3": 1e+20, "distance_to_the_next_conduction_band_of_its_spin_eV": 0.42, "hole_mass_mₑ": 1.6, "hole_density_of_states_mass_mₑ": 2.9, "effective_density_of_valence_states_at_300_K_per_cm3": 1.2e+20, "distance_to_the_next_valence_band_of_its_spin_eV": 0.44}, "ground_state": {"method": "r²SCAN", "program": "dft", "energy_above_hull_meV_per_atom": 5, "magnetic_order": "antiferromagnetic"}, "notes_on_the_results": {"notes": ["The gap of these bands, 0.77 eV, is well under HSE06's, 2.00, so their edges may be other states than the real ones, or have other shapes.", "The magnetic cell is twice as large as the crystal's primitive cell. That folds the bands, so the next band can be the same one, brought from another wavevector.", "The remaining notes are on the crystal's structure and ground state.", "The crystal lies 5 meV per atom above another structure of this formula, one from our own calculations in space group I4/m.", "Without a U, the gap in r²SCAN of a compound with moments on an open d shell can be several times too narrow."]}, "run_times": {"this_property": ["r²SCAN single point with band energies, 5 runs (20 atoms, 150 k-points, spin-polarised): from 29 s (bands at 245 k-points) to 50 s (bands at 320 k-points) on 16 vCPUs (Intel Xeon), summing to 3.4 min.", "BoltzTraP2, band interpolation and Boltzmann transport (20 atoms, 10 bands, 407 irreducible k-points): 7 s on 4 vCPUs (AMD EPYC).", "Together these used 54 vCPU-minutes."]}}